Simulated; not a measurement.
{"material": "amorphous As₂₅Ge₇Sb₆Te₆₂", "nominal_atomic_percent": {"As": 25.0, "Ge": 7.0, "Sb": 6.0, "Te": 62.0}, "how_its_cells_were_made": "A learned potential (a NEP) cooled 6 melts of about 100 atoms (starting temperature 1200 K) at 0.7 K/ps, under 0.3 GPa, and another, PET-MAD, annealed them. VASP, in r²SCAN+rVV10 without spin, then relaxed each glass's atoms and volume at 0 K. The melts were cooled under a load, which was chosen to bring six trial glasses near their measured densities. So fast a quench leaves more disorder than a real glass has, and the composition may really crystallise or unmix.", "cell": "Number 1 of 6. One cell's values scatter about the glass's.", "atoms_in_the_cell": {"As": 24, "Ge": 7, "Sb": 6, "Te": 60}, "structure": {"method": "A learned potential's quench, last relaxed in r²SCAN+rVV10 by our DFT code.", "cubic_cell_side_angstrom": 14.835, "positions_angstrom": {"As": [[7.89, 6.55, 9.72], [4.5, 1.4, 7.85], [2.68, 12.71, 4.45], [7.57, 5.06, 1.58], [3.48, 5.4, 2.73], [2.56, 8.34, 4.67], [1.46, 6.76, 3.11], [9.19, 6.06, 11.79], [13.3, 8.91, 6.25], [12.72, 13.98, 9.72], [8.87, 6.76, 0.36], [4.18, 1.52, 10.34], [11.91, 13.14, 11.99], [10.99, 11.79, 5.2], [7.29, 6.58, 13.28], [3.04, 11.2, 14.02], [12.71, 11.37, 3.42], [10.65, 7.62, 7.65], [1.4, 10.8, 7.89], [11.66, 14.26, 5.4], [3.39, 0.38, 2.05], [8.95, 8.73, 9.15], [3.01, 12.72, 2.01], [4.07, 9.47, 3.02]], "Ge": [[2.33, 7.36, 13.61], [10.14, 1.39, 10.82], [3.01, 10.67, 11.63], [4.84, 12.01, 8.62], [14.26, 11.15, 13.47], [14.55, 6.92, 11.16], [1.12, 11.47, 10.24]], "Sb": [[0.98, 4.12, 9.67], [9.44, 10.51, 13.62], [6.04, 1.1, 1.89], [14.67, 2.09, 5.04], [6.65, 0.49, 10.9], [10.41, 2.92, 3.63]], "Te": [[4.91, 11.3, 4.77], [2.66, 4.6, 6.6], [0.44, 13.01, 1.69], [3.63, 0.7, 13.66], [7.07, 9.18, 7.37], [13.7, 1.27, 1.92], [1.14, 9.49, 0.05], [12.15, 11.01, 7.41], [11.28, 6.92, 3.88], [6.29, 14.36, 14.37], [8.78, 12.91, 0.46], [9.71, 11.93, 11.16], [13.32, 5.28, 9.23], [12.1, 2.96, 5.93], [14.24, 14.1, 5.48], [8.6, 2.02, 5.64], [4.18, 6.84, 0.6], [7.37, 14.31, 3.82], [0.56, 13.54, 13.58], [13.83, 10.22, 11.08], [11.3, 0.05, 2.74], [11.83, 9.39, 1.89], [4.28, 6.86, 6.03], [3.79, 9.67, 8.15], [7.25, 12.03, 7.66], [4.73, 4.06, 10.69], [10.15, 14.6, 8.77], [2.34, 3.19, 1.97], [14.78, 10.28, 4.54], [0.28, 5.58, 5.12], [8.7, 5.46, 3.97], [10.85, 0.4, 13.13], [6.37, 3.51, 4.89], [5.16, 12.12, 11.22], [6.96, 11.87, 2.51], [10.74, 8.19, 11.85], [12.89, 6.9, 13.25], [6.87, 9.06, 12.41], [6.17, 7.93, 3.58], [0.76, 14.01, 10.62], [1.0, 2.01, 7.78], [0.76, 5.32, 13.27], [3.86, 3.32, 14.31], [3.23, 8.11, 11.23], [6.91, 0.29, 8.06], [12.93, 4.03, 1.72], [5.56, 4.1, 7.83], [5.43, 10.15, 14.58], [12.02, 11.58, 0.01], [3.14, 13.74, 7.81], [0.24, 8.44, 8.13], [8.04, 2.97, 10.94], [14.58, 2.38, 11.72], [12.65, 1.82, 9.8], [8.81, 2.95, 0.57], [9.44, 5.28, 8.02], [8.13, 8.85, 1.81], [3.19, 0.45, 4.68], [11.16, 4.17, 14.43], [9.6, 8.57, 5.43]]}}, "density": {"method": "The volume that VASP's r²SCAN+rVV10 gave after the learned potential's quench.", "known_error": "It was about 4% under the measured density in 32 chalcogenide glasses and films.", "g_per_cm3": 5.44}, "thermal_conductivity": {"method": "Calculated by the harmonic theory of Allen and Feldman, in r²SCAN+rVV10 without spin, by our plane-wave PAW DFT code. That relaxed the cell's atoms again at its volume, to 0.003 eV/Å, and found its force constants by perturbation theory, at 300 eV and Γ. They were interpolated to 4×4×4 wavevectors, with the long-ranged forces of the Born charges. A mode's diffusivity sums its couplings to the others by the heat flux, and we gave that sum's delta function a Gaussian's standard deviation of 0.3 meV, which is four spacings of the lower half of the modes. The modes have Bose–Einstein statistics, and the structure is frozen at every temperature. Anharmonicity, the long free paths of sound waves, any electrons' heat and a film's interfaces are left out.", "known_error": "It usually reads low, and it failed its check on changes. For about 35 chalcogenide glasses and films at room temperature, it gave a median of about 0.75 of the measured value, and 0.6 to 1.15 for eight in ten. Most bulk selenides read about 0.7, as did Ge₂Sb₂Te₅, the best-measured film, while one laboratory's films and two Te-rich glasses mostly read high. It followed the changes among bulk Ge–Ga–Se glasses, but among like tellurides it did worse than assuming none. Other temperatures are unchecked, and many such glasses soften or crystallise below 600 K.", "at_300_k_w_per_m_k": 0.137, "along_x_y_and_z_at_300_k_w_per_m_k": [0.135, 0.147, 0.128], "by_temperature_w_per_m_k": {"100 K": 0.129, "150 K": 0.133, "200 K": 0.135, "250 K": 0.136, "300 K": 0.137, "400 K": 0.137, "500 K": 0.137, "600 K": 0.137}}, "dielectric_response": {"method": "Perturbation theory in r²SCAN+rVV10 by our DFT code, on one shifted k-point, with the ions' part from the harmonic modes at Γ. One soft mode can dominate that part in a cell.", "known_error": "These weren't checked against measurements, and defect levels in a quenched cell's gap can inflate them. In 99 chalcogenide cells the electronic constant was a median 6% above that of a method in VASP, and the static one 9%. In this cell, the program warned that the k-points may be too few for this response.", "electronic_dielectric_constant": 18.8, "static_dielectric_constant": 43.6, "mean_born_charges_e": {"As": 0.75, "Ge": 2.01, "Sb": 3.15, "Te": -0.85}}, "run_times": ["r²SCAN+rVV10 relaxation, perturbation theory with a field and Allen–Feldman sums in our DFT code (97 atoms): 1,358 s on 16 vCPUs (AMD EPYC)."]}